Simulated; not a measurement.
{"formula": "Te2O5", "space_group": "P2_1", "property": "Bader charges", "method": {"name": "r²SCAN, with Bader's analysis of the density", "program": "our DFT code", "known_error": "In our tests on over 100 crystals, our DFT code's and VASP's mean charges of an element differed by 0.01 e in the median, and by about 0.3 e at most, in perchlorates, where our DFT code's match a calculation with all the electrons."}, "notes": ["Sites are numbered by element in the order of the structure's list, and are given only where an element's atoms differ by 0.05 e or more.", "A Bader charge is not an oxidation state: in a salt it's usually smaller, and in an alloy it also counts how the atoms share the space.", "Our own script averages the atoms' charges, and gives any maximum of the density on a bond between two like atoms of a non-metal or metalloid to those atoms.", "The values leave out spin–orbit coupling.", "The remaining notes are on the crystal's structure and ground state.", "The gap in r²SCAN is typically 20 to 30% too narrow, by our tests."], "structure": {"cell": {"a": 5.411, "b": 4.73, "c": 8.028, "beta": 103.82}, "sites": [["Te", "2a", 0.1379, 0, 0.3785], ["Te", "2a", 0.2562, 0.3864, 0.0106], ["O", "2a", 0.0335, 0.6474, 0.0966], ["O", "2a", 0.1222, 0.347, 0.4884], ["O", "2a", 0.1676, 0.5795, 0.7931], ["O", "2a", 0.333, 0.2075, 0.2237], ["O", "2a", 0.4694, 0.1466, 0.9084]], "relaxed_in": "r²SCAN", "starting_structure": "a measured one from the Crystallography Open Database"}, "values": {"mean_charges_e": {"Te": 3.0, "O": -1.2}, "charges_of_unlike_sites_e": {"Te1": 2.51, "Te2": 3.5, "O1": -1.22, "O2": -1.21, "O3": -1.17, "O4": -1.2, "O5": -1.2}, "mean_basin_volumes_Å3": {"Te": 14.0, "O": 14.4}}, "ground_state": {"method": "r²SCAN", "program": "our DFT code", "energy_above_hull_meV_per_atom": 0, "magnetic_order": "none"}, "run_times": {"this_property": ["Our DFT code, r²SCAN single point with Bader charges (14 atoms, 192 k-points): 41 s on 4 vCPUs (Intel Xeon)."]}}